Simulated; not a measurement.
{"formula": "KAlP", "space_group": "C2/m", "property": "band gap", "method": {"name": "HSE06, without phonons or spin–orbit coupling, but for the values that name the coupling", "program": "dft", "known_error": "In our tests on 150 semiconductors to which it gave 1 to 4 eV, HSE06 missed the measured gap by 0.3 eV on average, and was up to about 1 eV too narrow in ionic ones."}, "notes": ["HSE06's band edges were sought on its k-mesh, at points where the ground state's bands lie at or near their edges, and where its own levels pointed to a narrower gap. So a place that symmetry doesn't fix is usually taken from those bands, and is only rough.", "Coordinates of k are in the reciprocal axes of the conventional cell."], "values": {"band_gap_eV": 1.11, "gap_type": "indirect", "valence_top_at": "near k = (1, 0.12, −0.5)", "conduction_bottom_at": "near k = (0.02, 0, 0.13)", "least_direct_gap_eV": 1.83, "least_direct_gap_at": "zone-boundary point k = (1, 0, 0)", "band_gap_with_spin_orbit_eV": 1.11}, "structure": {"cell": {"a": 10.508, "b": 3.911, "c": 8.041, "beta": 119.48}, "sites": [["K", "4i", 0.0685, 0, 0.3628], ["Al", "4i", 0.3511, 0, 0.9562], ["P", "4i", 0.2909, 0, 0.2161]], "relaxed_in": "r²SCAN", "starting_structure": "a calculated one from the Alexandria database"}, "ground_state": {"method": "r²SCAN", "program": "dft", "energy_above_hull_meV_per_atom": 38, "band_gap_eV": 0.83, "magnetic_order": "none"}, "notes_on_the_results": {"notes": ["Spin–orbit coupling doesn't change the gap in r²SCAN on this structure, and so is taken not to change HSE06's."]}, "run_times": {"this_property": ["HSE06 single point with band energies (6 atoms, 108 k-points, bands at 5 k-points): 18 s on 16 vCPUs (Intel Xeon).", "r²SCAN+SOC single point with band energies (6 atoms, 108 k-points, with a search for the band edges over many further k-points): 11 s on 16 vCPUs (Intel Xeon).", "Together these used 7.7 vCPU-minutes.", "Of these, the runs added for a study of the band edges with spin–orbit coupling (methods run: r²SCAN+SOC) used 2.9 vCPU-minutes.", "A calculation may also rest on runs that weren't added for it."]}}